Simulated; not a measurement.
{"fragment": "SiOCH3", "formula": "SiCH3O", "face": "ZrSi₂(021)", "about": "Part of a network of reactions for the thermal atomic layer deposition of ZrSi2 on itself. The slab was cut from the crystal at rev-vdW-DF2's lattice (a = 3.698, b = 14.789, c = 3.674 Å), and is 8.9 Å thick, with its lowest 56% of atoms held and Si outermost. In rev-vdW-DF2 it had the lowest surface energy, by only 2.8%, of 36 endings of 9 low-index faces that aren't polar, each in its smallest cell, at chemical potentials midway between those of the film's equilibria with its two neighbouring solids. In rev-vdW-DF2's tests of this slab with Cl, CO and an adatom, a finer k-mesh than the energies' moved an energy of adsorption by up to 0.02 eV (1.3%), a wider cell (where the site was the same) by 0.03 eV (2.3%), and more held layers by 0.10 eV (7.1%), where the percentages are of those energies' mean size. By rev-vdW-DF2's static energies this ending would take up more Si even at the film's Si-poor limit, so a lone fragment here binds to a face that would probably be partly covered.", "method": "Plane-wave PAW DFT. rev-vdW-DF2 made the structures and vibrations, from starts that learned potentials proposed, and r²SCAN+rVV10, optB88-vdW and RPBE are single points on those structures. optB88-vdW is close kin to rev-vdW-DF2, so their agreement shows little, and RPBE has no dispersion, so it binds large fragments too weakly. A star marks what is adsorbed. Each fragment is alone in its cell on a clean face, where a film that grows is crowded and rough. Energies are electronic, with no zero-point energy unless they say so. The slab is Zr18Si36, with its lowest 30 atoms held, in a cell of 0.92 nm² by 27.5 Å, with a dipole correction. Its k-mesh is 2×2 shifted for structures and 3×3 for energies, which are extrapolated from a Gaussian smearing of 0.2 eV. Each energy had a search for lower electronic states. rev-vdW-DF2's also tested for a magnet, and the other methods have spin only where it found one. Free molecules and solids were relaxed in rev-vdW-DF2 too, in cells and meshes of their own, and each method has one cutoff for them and the slab. Atoms count as bonded within 1.22 times the sum of their covalent radii plus 0.1 Å, and hollows of different stacking aren't told apart. Wavenumbers are with the slab held still, so by the reduced mass the stretch of a bond to one of its atoms is too low, by up to about half where that atom is much the lighter.", "search": "The learned potential PET-MAD relaxed 112 starts, which were made by docking it at random sites. It then tried 64 changes to the lowest. Another learned potential relaxed 144 more starts. DFT relaxed 5 of the proposed structures.", "known_errors": ["Against 9 binding energies of H, O and small molecules on Ru, Rh and Ir, derived from measurements, the mean absolute error was 0.33 eV (29% of the mean size) in rev-vdW-DF2, 0.49 (43%) in r²SCAN+rVV10, 0.33 (29%) in optB88-vdW and 0.29 (25%) in RPBE. In rev-vdW-DF2, all of them were too strong. RPBE's error is mostly that of NH₃ and two alkanes, which it binds too weakly or not at all. In rev-vdW-DF2, 7 differences between them of over 0.2 eV (0.61 on average) were 25% off, and 100% had the right sign. So rev-vdW-DF2 missed our pass mark (0.2 eV and 25%, with differences under 50% off and 85% right in sign). Trends between faces are barely tested. No measured case had a halogen, a precursor or a large ligand, or was on Mo or a compound.", "A random 75 early fragments were searched again, about three times as hard and from another seed. In rev-vdW-DF2 that found a state over 0.1 eV lower (3% of a mean formation energy) in 6 of them, by at most 0.8 eV. The larger ones among them had had about 50 to 65 starts on PET-MAD, where later ones have 112."], "first_starts_that_became_something_else_on_PET-MAD": {"CH3O* + Si*": 8}, "formation_energy_eV": {"reaction": "CH4(g) + H2O(g) + SiH4(g) → SiOCH3* + 3.5 H2(g)", "rev-vdW-DF2": -0.54, "r²SCAN+rVV10": -0.5, "optB88-vdW": -0.47, "RPBE": 0.15, "range": "0.69 eV, 166% of their mean size (0.07 eV without RPBE)", "signs": "differ, but only by RPBE's"}, "in_rev-vdW-DF2": {"bonded": "Si to 3 Si and 2 Zr", "bonds_to_the_slab_Å": {"Si6–Si(s)": [2.4, 2.42, 2.73], "Si6–Zr(s)": [2.94, 2.95]}, "own_bonds_Å": {"C1–H2": 1.1, "C1–H3": 1.1, "C1–H4": 1.1, "C1–O5": 1.43, "O5–Si6": 1.65}, "bader_charge_e": -0.16, "bader_charges_e": {"C1": 0.49, "H2": 0.01, "H3": 0.03, "H4": 0.01, "O5": -1.34, "Si6": 0.64}, "work_function_eV": {"clean": 4.95, "with_it": 4.5}, "d_band_centre_of_the_bonded_atoms_when_clean_eV": 1.31, "largest_move_of_a_slab_atom_Å": 0.17, "wavenumbers_cm-1": "20 71 81 115 159 191 226 333 735 1041 1131 1152 1424 1439 1443 2908 2968 3024", "poses_and_their_eV_above_it_on_the_structures_mesh": [["Si to 3 Si and 2 Zr", 0.0], ["Si to 2 Si and 2 Zr", 0.15]], "structure_Å": "C1 0.00 0.00 3.04; H2 1.00 0.42 2.81; H3 -0.04 -0.29 4.10; H4 -0.76 0.77 2.85; O5 -0.26 -1.17 2.26; Si6 -0.12 -1.22 0.61; Si(s) 0.19 -1.41 -2.10; Zr(s) -2.42 -1.82 -1.10; Zr(s) -0.42 1.16 -1.10; Si(s) 1.86 -0.35 -0.48; Si(s) -0.16 -3.36 -0.48"}, "run_times": ["a search for a fragment's poses with the learned potential PET-MAD (60 atoms): 286 s on 16 vCPUs (Intel Xeon).", "relaxations with a learned potential, and not DFT (60 atoms): 27 s on one shared H100.", "rev-vdW-DF2 relaxation of a slab, 6 runs (54 to 60 atoms): 18 to 203 s each on 16 vCPUs (AMD EPYC).", "rev-vdW-DF2 single point on a slab, with a search for lower electronic states, 3 runs (54 to 60 atoms): 10 to 330 s each on 16 vCPUs (AMD EPYC, Intel Xeon).", "r²SCAN+rVV10 single point on a slab, with a search for lower electronic states, 2 runs (54 to 60 atoms): 95 to 227 s each on 16 vCPUs (AMD EPYC, Intel Xeon).", "optB88-vdW single point on a slab, with a search for lower electronic states, 2 runs (54 to 60 atoms): 24 to 75 s each on 16 vCPUs (AMD EPYC, Intel Xeon).", "RPBE single point on a slab, with a search for lower electronic states, 2 runs (54 to 60 atoms): 42 to 57 s each on 16 vCPUs (Intel Xeon).", "rev-vdW-DF2 force constants of an adsorbate by finite differences in the DFT code (60 atoms): 320 s on 16 vCPUs (AMD EPYC)."]}